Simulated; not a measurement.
{"formula": "KTa(PO4)2", "space_group": "P-3", "property": "spin–orbit splittings at the band edges", "method": {"name": "r²SCAN with spin–orbit coupling", "program": "dft", "known_error": "In our tests on 11 semiconductors with no atom heavier than tellurium, r²SCAN's split-off energies were typically 5% under the measured ones (in Carrier and Wei, arXiv:cond-mat/0403409), while its gaps are usually too narrow, and its spin splittings have had only one test against measurement (Sakano et al., arXiv:1205.3005)."}, "notes": ["The bands, and so the gap, were made self-consistent with spin–orbit coupling, with no atom moved.", "The crystal has an inversion, which with time reversal keeps every level twofold, so no band's spins are split.", "The remaining notes are on the crystal's structure and ground state.", "In a wide-gap oxide of Ti, V, Nb, Ta, Mo or W, the gap in r²SCAN is typically 0 to 15% below the measured edge of absorption, by our tests."], "structure": {"cell": {"a": 5.023, "c": 8.233}, "sites": [["K", "1a", 0, 0, 0], ["Ta", "1b", 0, 0, 0.5], ["P", "2d", "1/3", "2/3", 0.2857], ["O", "2d", "1/3", "2/3", 0.1065], ["O", "6g", 0.0926, 0.3517, 0.36]], "relaxed_in": "r²SCAN", "starting_structure": "a calculated one from the Open Quantum Materials Database"}, "values": {"r²SCAN_gap_without_the_coupling_eV": 4.2, "r²SCAN_gap_with_the_coupling_eV": 4.12, "valence_top_at": "A", "conduction_bottom_at": "Γ", "valence_spin_splitting_meV": 0, "valence_spin_splitting_coefficient_α_eV_Å": 0, "conduction_spin_splitting_meV": 0, "conduction_spin_splitting_coefficient_α_eV_Å": 0}, "ground_state": {"method": "r²SCAN", "program": "dft", "energy_above_hull_meV_per_atom": 0, "magnetic_order": "none"}, "notes_on_the_results": {"notes": ["Without the coupling, neither edge is a threefold level that lies clear of the other bands, so no split-off energy is given."]}, "run_times": {"this_property": ["r²SCAN+SOC single point with band energies (12 atoms, 75 k-points, with a search for the band edges over many further k-points): 7 s on 16 vCPUs (Intel Xeon)."]}}